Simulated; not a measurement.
{"material": "amorphous Hf₅₃Al₁₉Nb₁₇Zr₁₁ oxide", "nominal_atomic_percent": {"Al": 6.35, "Hf": 17.73, "Nb": 5.69, "O": 66.56, "Zr": 3.68}, "how_its_cells_were_made": "The learned potential PET-MAD-S 1.6 cooled 6 melts of about 100 atoms (starting temperature 4100 to 4400 K) at 89 to 97 K/ps, with its pressure corrected to DFT's, to 45% of their starting temperature, and then to 300 K in a few ps. VASP, in r²SCAN+rVV10 without spin, then relaxed each glass's atoms and volume at 0 K. Springs kept the hot anions from pairing. So fast a quench leaves more disorder than a real glass has, and the composition may really crystallise or unmix.", "cell": "Number 5 of 6. One cell's values scatter about the glass's.", "atoms_in_the_cell": {"Al": 7, "Hf": 18, "Nb": 5, "O": 67, "Zr": 4}, "structure": {"method": "A learned potential's quench, last relaxed in r²SCAN+rVV10 by our DFT code.", "cubic_cell_side_angstrom": 10.629, "positions_angstrom": {"Al": [[9.49, 9.17, 0.73], [1.45, 7.86, 1.15], [2.12, 2.1, 4.28], [5.57, 9.02, 5.27], [8.19, 0.14, 8.78], [5.89, 0.67, 7.65], [1.51, 5.22, 2.87]], "Hf": [[9.93, 9.22, 6.55], [10.51, 2.26, 6.97], [3.79, 3.0, 1.5], [3.85, 7.22, 9.25], [10.34, 0.08, 3.59], [4.66, 3.07, 5.13], [7.44, 3.22, 2.52], [7.31, 0.85, 4.87], [2.16, 8.38, 4.35], [6.98, 8.87, 2.12], [6.11, 4.35, 10.45], [6.95, 8.12, 9.12], [9.97, 3.45, 4.19], [2.83, 10.34, 7.11], [8.11, 6.41, 4.86], [0.5, 0.07, 9.23], [1.2, 5.02, 10.04], [4.85, 6.12, 6.26]], "Nb": [[9.72, 2.37, 0.49], [9.09, 5.3, 8.45], [9.37, 5.81, 1.8], [4.4, 6.2, 3.04], [2.01, 0.02, 1.47]], "O": [[1.39, 7.0, 5.43], [4.21, 0.94, 8.17], [0.87, 9.71, 5.2], [2.27, 0.62, 10.1], [8.76, 1.68, 3.39], [3.17, 1.8, 5.73], [5.98, 1.89, 6.24], [9.83, 4.5, 10.27], [5.37, 5.09, 4.14], [6.41, 9.8, 3.9], [10.19, 7.42, 1.05], [3.66, 2.64, 3.44], [5.94, 10.27, 1.22], [2.1, 6.85, 10.34], [2.24, 3.38, 0.2], [9.6, 3.62, 2.05], [8.96, 9.72, 2.35], [5.26, 8.24, 10.31], [9.0, 10.29, 5.1], [0.38, 1.72, 4.95], [3.55, 9.19, 8.6], [1.91, 0.64, 3.28], [3.23, 6.49, 7.47], [3.25, 4.89, 2.22], [5.64, 3.68, 1.71], [6.26, 2.27, 3.85], [5.56, 7.33, 2.21], [6.38, 7.38, 5.38], [0.73, 5.31, 1.33], [0.17, 1.13, 1.56], [0.63, 9.39, 0.21], [0.23, 4.08, 5.98], [8.11, 4.43, 4.05], [5.61, 4.33, 6.62], [3.68, 0.95, 1.36], [8.18, 6.57, 9.38], [3.02, 9.08, 1.03], [7.32, 1.58, 8.25], [3.75, 9.44, 5.52], [8.24, 5.32, 6.69], [1.31, 3.57, 3.54], [3.98, 7.25, 4.58], [7.88, 2.36, 0.58], [5.62, 7.12, 7.92], [2.08, 4.05, 8.31], [7.24, 4.28, 8.89], [7.88, 8.55, 0.31], [8.24, 7.05, 2.91], [9.7, 0.51, 7.68], [7.66, 5.06, 1.22], [9.32, 3.4, 8.02], [9.24, 0.14, 10.24], [9.37, 7.55, 5.76], [8.67, 2.36, 5.82], [6.33, 10.13, 6.4], [0.27, 5.92, 8.29], [6.37, 10.2, 9.09], [4.7, 2.82, 10.08], [4.72, 5.62, 10.16], [3.26, 4.69, 5.57], [1.03, 9.37, 7.78], [1.59, 1.28, 7.71], [8.49, 9.07, 8.12], [1.03, 9.15, 2.63], [10.34, 5.57, 3.54], [2.22, 6.99, 2.74], [0.17, 2.14, 9.58]], "Zr": [[4.63, 10.18, 10.43], [7.35, 3.31, 7.11], [2.91, 2.41, 9.09], [1.67, 5.41, 6.59]]}}, "density": {"method": "The volume that VASP's r²SCAN+rVV10 gave after the learned potential's quench.", "known_error": "It was 4% from the measured density (root mean square) in 45 oxide glasses and dense films.", "g_per_cm3": 7.33}, "thermal_conductivity": {"method": "Calculated by the harmonic theory of Allen and Feldman, in r²SCAN+rVV10 without spin, by our plane-wave PAW DFT code. That relaxed the cell's atoms again at its volume, to 0.003 eV/Å, and found its force constants by perturbation theory, at 500 eV and Γ. They were interpolated to 4×4×4 wavevectors, with the long-ranged forces of the Born charges. A mode's diffusivity sums its couplings to the others by the heat flux, and we gave that sum's delta function a Gaussian's standard deviation of 1.2 meV, which is four spacings of the lower half of the modes. The modes have Bose–Einstein statistics, and the structure is frozen at every temperature. Anharmonicity, the long free paths of sound waves, any electrons' heat and a film's interfaces are left out.", "known_error": "It usually reads low, and it failed its check on films. For about 55 bulk oxide glasses at room temperature, it gave a median 0.8 of the measured value, and 0.65 to 1.1 for eight in ten. About a quarter of those were measured as diffusivities, which we multiplied by our own heat capacities. For 19 oxide and nitride films the median was 0.8 too, but that range was 0.5 to 1.6, and it predicted the changes between one laboratory's films no better than assuming none. In–Zn and In–Ga–Zn oxides read 0.45 to 0.75, and no oxide of Hf or Zr could be checked. Other temperatures are nearly unchecked, and the cold values can be much lower still, as Si₃N₄'s was at 100 K.", "at_300_k_w_per_m_k": 0.881, "along_x_y_and_z_at_300_k_w_per_m_k": [0.872, 0.884, 0.886], "by_temperature_w_per_m_k": {"100 K": 0.405, "150 K": 0.576, "200 K": 0.71, "250 K": 0.808, "300 K": 0.881, "400 K": 0.972, "500 K": 1.02, "600 K": 1.06}}, "dielectric_response": {"method": "Perturbation theory in r²SCAN+rVV10 by our DFT code, on a shifted 2×2×2 mesh, with the ions' part from the harmonic modes at Γ. One soft mode can dominate that part in a cell.", "known_error": "These weren't themselves checked against measurements. In 356 oxide cells both constants were a median 2% above those of a method in VASP, whose static constant erred by about 25% against measured oxides. That one was 1.6 to 1.8 times too high for five of nine films with much La or Zr, and only 0.4 to 0.6 of the four highest measured constants, those of Nb₂O₅, SrTa₂O₆, LaLuO₃ and a bismuth borate.", "electronic_dielectric_constant": 4.36, "static_dielectric_constant": 21.1, "mean_born_charges_e": {"Al": 3.09, "Hf": 5.06, "Nb": 5.52, "O": -2.4, "Zr": 5.16}}, "run_times": ["r²SCAN+rVV10 relaxation, perturbation theory with a field and Allen–Feldman sums in our DFT code (101 atoms): 610 s on 16 vCPUs (AMD EPYC)."]}